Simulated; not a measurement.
{"formula": "Rb2CeSb2O6", "space_group": "C2/m", "property": "Bader charges", "method": {"name": "r²SCAN+rVV10, with Bader's analysis of the density", "program": "our DFT code", "known_error": "In our tests on over 100 crystals, our DFT code's and VASP's mean charges of an element differed by 0.01 e in the median, and by about 0.3 e at most, in perchlorates, where our DFT code's match a calculation with all the electrons."}, "notes": ["A Bader charge is not an oxidation state: in a salt it's usually smaller, and in an alloy it also counts how the atoms share the space.", "Our own script averages the atoms' charges, and gives any maximum of the density on a bond between two like atoms of a non-metal or metalloid to those atoms.", "The values leave out spin–orbit coupling.", "The remaining notes are on the crystal's structure and ground state.", "The gap in r²SCAN+rVV10 is typically 20 to 30% too narrow, by our tests."], "values": {"mean_charges_e": {"Rb": 0.83, "Ce": 2.44, "Sb": 1.79, "O": -1.28}, "mean_basin_volumes_Å3": {"Rb": 24.7, "Ce": 15.8, "Sb": 28.7, "O": 17.2}}, "structure": {"cell": {"a": 10.606, "b": 6.119, "c": 7.372, "beta": 93.78}, "sites": [["Rb", "4i", 0.3252, 0, 0.8282], ["Ce", "2a", 0, 0, 0], ["Sb", "4i", 0.3472, 0, 0.3044], ["O", "4i", 0.1841, 0, 0.1682], ["O", "8j", 0.0798, 0.2643, 0.8298]], "relaxed_in": "r²SCAN+rVV10", "starting_structure": "a calculated one from the Alexandria database"}, "ground_state": {"method": "r²SCAN+rVV10", "program": "our DFT code", "energy_above_hull_meV_per_atom": 69, "magnetic_order": "none"}, "notes_on_the_results": {"notes": ["The basins leave out 6% of the cell, where the density is under 0.001 electrons per bohr³."]}, "run_times": {"this_property": ["Our DFT code, r²SCAN+rVV10 single point with Bader charges (11 atoms, 180 k-points): 19 s on 16 vCPUs (Intel Xeon)."]}}